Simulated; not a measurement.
{"formula": "Pb3Bi(PO4)3", "space_group": "Cc", "property": "relaxed structure and ground state", "method": {"name": "revPBE+D3", "program": "dft", "in_general": "The crystal is relaxed with density functional theory in a plane-wave PAW code, using revPBE+D3, with spin. That is revPBE, a GGA functional, with the D3(BJ) correction for dispersion forces. DFT starts from a learned potential's guess (PET-MAD or PET-OMat) where that lies near the starting structure, and from the starting structure too where the guess goes far. A few collinear magnetic orders are tried wherever a moment survives, and the relaxation keeps the starting symmetry unless such an order lowers it. All this is at 0 K, for perfectly ordered crystals, without zero-point energy, spin–orbit coupling or a Hubbard U.", "caveats": ["Spin–orbit coupling, which is left out, may narrow this gap. In our tests on 266 insulators with bismuth, pooled over methods from PBE and r²SCAN to hybrids and G₀W₀, it took 0.45 eV off the gap in the median, and up to 1.7.", "The real crystal is cubic, with Pb and Bi mixed on one site. This is an ordered model of it."]}, "structure": {"cell": {"a": 10.427, "b": 14.706, "c": 9.023, "beta": 125.1}, "sites": [["Pb", "4a", 0, 0.0029, 0], ["Pb", "4a", 0.0782, 0.4307, 0.8725], ["Pb", "4a", 0.1195, 0.2498, 0.2245], ["Bi", "4a", 0.3317, 0.1703, 0.8639], ["P", "4a", 0.2518, 0.3677, 0.6172], ["P", "4a", 0.3161, 0.0613, 0.493], ["P", "4a", 0.454, 0.3118, 0.2392], ["O", "4a", 0.0463, 0.1344, 0.6781], ["O", "4a", 0.0815, 0.3393, 0.4561], ["O", "4a", 0.1527, 0.0721, 0.3123], ["O", "4a", 0.2557, 0.3987, 0.7837], ["O", "4a", 0.2855, 0.3499, 0.1463], ["O", "4a", 0.2967, 0.0681, 0.6529], ["O", "4a", 0.3042, 0.4449, 0.5465], ["O", "4a", 0.3564, 0.2813, 0.6682], ["O", "4a", 0.3867, 0.0359, 0.0119], ["O", "4a", 0.4332, 0.1326, 0.5107], ["O", "4a", 0.448, 0.2097, 0.1872], ["O", "4a", 0.5462, 0.3226, 0.448]], "relaxed_in": "revPBE+D3", "starting_structure": "a calculated one from the Materials Project", "before_relaxation": {"space_group": "Cc", "cell": {"a": 10.587, "b": 14.959, "c": 9.133, "beta": 125.32}, "sites": [["Pb", "4a", 0, 0.0028, 0], ["Pb", "4a", 0.0849, 0.427, 0.8633], ["Pb", "4a", 0.1113, 0.2498, 0.2033], ["Bi", "4a", 0.339, 0.1659, 0.8565], ["P", "4a", 0.2539, 0.3718, 0.611], ["P", "4a", 0.3186, 0.0629, 0.4808], ["P", "4a", 0.4476, 0.31, 0.2259], ["O", "4a", 0.0512, 0.1249, 0.7032], ["O", "4a", 0.0855, 0.3457, 0.4472], ["O", "4a", 0.168, 0.0782, 0.293], ["O", "4a", 0.2547, 0.4061, 0.771], ["O", "4a", 0.2728, 0.3321, 0.095], ["O", "4a", 0.2838, 0.076, 0.6251], ["O", "4a", 0.3099, 0.4476, 0.5456], ["O", "4a", 0.3568, 0.2863, 0.668], ["O", "4a", 0.3775, 0.0361, 0.0036], ["O", "4a", 0.448, 0.1262, 0.515], ["O", "4a", 0.4724, 0.2127, 0.1838], ["O", "4a", 0.4931, 0.3193, 0.42]]}}, "values": {"volume_Å3_per_atom": 14.89, "density_g_per_cm3": 6.55, "formation_energy_eV_per_atom": -1.861, "band_gap_eV": 3.81, "least_direct_gap_eV": 3.9, "magnetic_order": "none"}, "notes_on_the_results": {"notes": ["Relaxed Pb₃Bi(PO₄)₃: space group Cc, 38 atoms in the primitive cell, 14.89 Å³ per atom, 6.55 g/cm³", "Neighbours: Pb1, Pb2 and Pb3 have 6 O at 2.40 to 2.77 Å [more O from 3.12 Å]. Bi has 6 O at 2.24 to 2.53 Å. P1, P2 and P3 have 4 O at 1.55 to 1.57 Å. O1, O2, O9 and O11 have 1 P at 1.56 to 1.57 Å, 1 Pb at 2.45 to 2.71 Å and 1 Bi at 2.24 to 2.50 Å. O3, O4, O5, O7 and O10 have 1 P at 1.55 Å and 2 Pb at 2.43 to 2.70 Å. O6 and O8 have 1 P at 1.56 to 1.57 Å, 1 Bi at 2.28 to 2.53 Å and 1 Pb at 2.53 to 2.77 Å. O12 has 1 P at 1.55 Å and 2 Pb at 2.40 and 2.70 Å. The shortest Pb–Pb distance is 3.97 Å.", "DFT ends in this structure from a learned potential's guess, which lay near the starting structure.", "Formation energy: −1.861 eV per atom, from fcc Pb (space group Fm-3m), rhombohedral Bi (space group R-3m), black P (space group Cmce; measured enthalpies usually start from red P or else from white P, which lies higher) and O₂ molecules.", "Magnetism: no moments survive from a start with parallel spins.", "Band gap (revPBE+D3): 3.81 eV, indirect, from the zone-boundary point k = (1, 0, −0.5) to a point near k = (0.13, 0.47, 0.12). The least direct gap is 3.90 eV, at a point near k = (0.06, 1, −0.43). Spin–orbit coupling, which is left out, may narrow this gap. In our tests on 266 insulators with bismuth, pooled over methods from PBE and r²SCAN to hybrids and G₀W₀, it took 0.45 eV off the gap in the median, and up to 1.7. Here k is in the reciprocal axes of the conventional cell."]}, "run_times": {"this_calculation": ["The learned potential PET-MAD, first guess at the structure, which DFT may not use (38 atoms): 12 s on 4 vCPUs (Intel Xeon).", "revPBE+D3 single point, 2 runs (38 atoms): 26 s (4×4×4 k-mesh) and 47 s (3×3×3 k-mesh, spin-polarised) on 16 vCPUs.", "revPBE+D3 relaxation (38 atoms, 3×3×3 k-mesh, 8 steps): 47 s on 16 vCPUs (Intel Xeon).", "revPBE+D3 single point with band energies, 3 runs (38 atoms, 3×3×3 k-mesh): from 22 s (bands at 47 k-points) to 72 s (bands at 52 k-points) on 16 vCPUs, summing to 2.4 min.", "s-dftd3, D3 dispersion energies at several volumes (38 atoms): 1 s on 4 vCPUs (Intel Xeon).", "Together these used 71 vCPU-minutes."]}}